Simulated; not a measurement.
{"formula": "La2AsTe", "space_group": "P4/mmm", "property": "electric field gradients and quadrupole couplings", "method": {"name": "r²SCAN+rVV10", "program": "dft", "known_error": "In our tests on 74 crystals, 83 quadrupole couplings of various elements lay typically 10% from the measured ones, and within 25% four times in five, though small ones can be far off."}, "notes": ["The gradients are for atoms at rest. Vzz is the tensor's principal value of largest size. A coupling is the size of eQVzz/h, for the isotope's tabulated quadrupole moment Q (Stone, IAEA, INDC(NDS)-0833, 2021). A site's number counts its element's sites in the structure's order.", "Spin–orbit coupling is left out, which can move the gradients at and beside Te. In our tests it moved some heavy elements' by next to nothing, and Bi's in Bi₂Se₃ by over half."], "caution": "Some of these results are doubtful; see the notes after them.", "values": {"sites": {"La1": {"Vzz_1e21_V_per_m2": -3.48, "asymmetry": 0.0, "isotope": "139La", "quadrupole_coupling_size_MHz": 17.4, "highest_NQR_line_MHz": 3.72}, "La2": {"Vzz_1e21_V_per_m2": 3.58, "asymmetry": 0.0, "isotope": "139La", "quadrupole_coupling_size_MHz": 17.8, "highest_NQR_line_MHz": 3.82}, "As": {"Vzz_1e21_V_per_m2": 1.12, "asymmetry": 0.0, "Vzz_axis": "along c (towards a neighbouring La)", "isotope": "75As", "quadrupole_coupling_size_MHz": 8.43, "highest_NQR_line_MHz": 4.22}, "Te": {"Vzz_1e21_V_per_m2": -1.54, "asymmetry": 0.0}}}, "structure": {"cell": {"a": 4.469, "c": 6.318}, "sites": [["La", "1a", 0, 0, 0], ["La", "1d", 0.5, 0.5, 0.5], ["As", "1b", 0, 0, 0.5], ["Te", "1c", 0.5, 0.5, 0]], "relaxed_in": "r²SCAN+rVV10", "starting_structure": "a calculated one from the Alexandria database"}, "ground_state": {"method": "r²SCAN+rVV10", "program": "dft", "energy_above_hull_meV_per_atom": 74, "magnetic_order": "none"}, "notes_on_the_results": {"notes": ["By Löwdin's projections, As's p orbital along the axis of Vzz holds 1.33 electrons, and the two across it 1.34 each on average. These counts move charge from anions to cations, so they compare only between sites with like neighbours, and to about 0.03 electron. In our tests an imbalance of under 0.2 electron followed the gradient poorly.", "At La1, La2 and Te, a coarser mesh of k-points may change the gradient by up to a quarter, or by 0.04 × 10²¹ V/m² where it is small.", "The remaining notes are on the crystal's structure and ground state.", "The crystal lies 74 meV per atom above another structure of this formula, one from Alexandria in space group R-3m."]}, "run_times": {"this_property": ["r²SCAN+rVV10 single point with electric field gradients, 2 runs (4 atoms): 11 s (2,916 k-points) and 31 s (7,776 k-points) on 16 vCPUs (Intel Xeon).", "r²SCAN+rVV10 single point (4 atoms, 1,694 k-points): 39 s on 4 vCPUs (Intel Xeon).", "Together these used 14 vCPU-minutes."]}}